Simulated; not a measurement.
{"material": "amorphous Sc₀.₆B₀.₄O₁.₅ on GaN", "family": "amorphous insulators on GaN and silicon carbide", "design": {"channel": "GaN", "host": "Sc", "guest": "B", "share": 0.4, "nitrogen": 0}, "what": "band alignment of amorphous Sc₀.₆B₀.₄O₁.₅ on GaN(0001)", "method": "The line-up is the mean of 10 stacks in r²SCAN, and the insulator's edges are the median of 6 vibrating cells in dielectric-dependent PBE0. All were quenched with the learned potential PET-MAD. The channel's edges are HSE06's, with spin–orbit coupling. The code is our DFT code, but for the channel's lattice and spin–orbit shift and the permittivity, which are VASP's. The interfaces are abrupt, with no interlayer. A stack has a gap if r²SCAN gives it over 0.3 eV at its one k-point. The others are averaged in, and the barriers are unsound if they are the majority. The optical permittivity is from r²SCAN in VASP.", "check_against_measurements": {"summary": "Barriers for holes were compared with 18 photoemission values from three groups, mostly of simple oxides on GaN. A change of insulator within one group's values was 0.63 eV off, against 1.03 eV for predicting no change, but among the metal oxides alone it was hardly better than predicting no change. Barriers for electrons failed the same check (1.6 eV off, no better than no change), and oxynitrides, the interface's own dipole and the other properties are unchecked.", "properties": {"barrier for holes": {"bar": "missed, with an error in a change of 0.63 eV, where 0.5 was allowed and predicting no change gives 1.03", "least_change_taken_as_resolved": "0.65 eV"}}, "failed": {"barrier for electrons": "an error in a change of 1.63 eV, against a bar of 0.50 and 1.60 for predicting no change"}}, "known_limit": "Against 12 measured cases on GaN and SiC, ten of this method's conduction edges were within about 0.8 eV, as often high as low. MgO's was about 3 eV too low, and that of an oxide of Al and Ti 1.5 eV too high. So a change in the barrier for electrons between insulators was no better than predicting none.", "caveats": ["By our own rule, a cell is partly crystallised if its cations' strongest Bragg peak is over half a perfect crystal's. Glassy ones have 0.15 to 0.4 of it, and some lie between.", "The hybrid's gaps of these glasses can miss those of real films by about 2 eV either way. Silica's is 9.9 eV against a measured 8.9 (Afanas'ev and Stesmans, 2000), and MgO's barriers on GaN are 2.3 eV for holes and 0.1 for electrons, against a measured 1.2 and 2.8 (Supardan and colleagues, 2019)."], "percent_of_stacks_with_a_gap": 100.0, "channel_gap_ev": 3.154, "values": {"electron_barrier_ev": 2.867, "hole_barrier_ev": 0.981, "insulator_gap_ev": 7.001, "density_g_cm3": 2.777, "optical_permittivity": 3.118}, "standard_errors_of_sampling": {"electron_barrier_ev": 0.199, "hole_barrier_ev": 0.194, "insulator_gap_ev": 0.088, "density_g_cm3": 0.049, "optical_permittivity": 0.044}, "partly_crystallised_but_counted_with_the_rest": {"stacks": "0 of 10", "cells_of_the_glass": "0 of 6"}, "definitions": "The barrier for holes is the channel's valence edge less the insulator's, and that for electrons is the insulator's conduction edge less the channel's. By our own rule, the glass's valence edge passes over one filled level for every 20 anions, which in oxides usually puts it 0.2 to 0.7 eV under the highest, and with nitrogen can put it further. Its conduction edge passes over up to as many empty levels that are spread over fewer than ten atoms.", "run_times": ["r²SCAN and HSE06 on the channel's crystal in our DFT code (4 atoms): 11 s on 16 vCPUs (Intel Xeon).", "melt, quench and vibrations of the glass with PET-MAD, 6 runs (115 atoms): 1,455 to 3,035 s each on 4 vCPUs (AMD EPYC, Intel Xeon).", "r²SCAN relaxation of the glass in our DFT code, 6 runs (115 atoms): 181 to 1,124 s each on 16 vCPUs (AMD EPYC, Intel Xeon).", "levels of the glass in our DFT code, once with HSE06 and twice with dielectric-dependent PBE0, 6 runs (115 atoms): 339 to 747 s each on 16 vCPUs (AMD EPYC, Intel Xeon).", "melt and quench of the insulator on the channel with PET-MAD, 10 runs (302 atoms): 718 to 1,752 s each on 16 vCPUs (AMD EPYC, Intel Xeon).", "r²SCAN relaxation of the stack in our DFT code, 10 runs (392 atoms): 630 to 1,550 s each on 16 vCPUs (Intel Xeon)."]}